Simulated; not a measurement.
{"material": "amorphous Ge₂₃Si₅Te₆₂Se₁₀", "family": "infrared chalcogenide glasses", "design": {"base": "Te", "second": "Se", "second_percent": 10, "third": "Ge", "third_percent": 23, "fourth": "Si", "fourth_percent": 5}, "nominal_atomic_percent": {"Ge": 23.0, "Se": 10.0, "Si": 5.0, "Te": 62.0}, "method": "One cell of this glass, which learned potentials quenched from the melt and DFT then relaxed. One cell's values scatter about the glass's. The melts were cooled under a load, which was chosen to bring six trial glasses near their measured densities. So fast a quench leaves more disorder than a real glass has, and the composition may really crystallise or unmix. VASP then calculated the cells in r²SCAN+rVV10 at one k-point, without spin. A cell counts as relaxed if no force is over 0.15 eV/Å. A learned potential proposes how the ions follow a strain or a field, and directions in which it slides are pinned. That can leave one cell's modulus a fifth too high. The moduli are Voigt's averages, an upper bound. Neighbours are counted within 0.4 Å of the sum of their covalent radii but not across four-membered rings, and their means are over the atoms. The mean bond length averages each kind of bond's median. The formation energy is from the elements' crystals and molecules, whose runs had their own cutoff and k-meshes, with no correction. The electrons' responses are plain r²SCAN's. The spectrum is of independent electrons on a finer mesh, with the empty bands raised by HSE06's shift. Tauc's line is fitted where α is 100,000 to 400,000 per cm. The index is at 1550 nm, from that spectrum alone. The index leaves out the defects' absorption, below the Tauc gap or under 0.25 eV in r²SCAN. A nearly gapless cell's index can be a fifth from the others'.", "check_against_measurements": {"summary": "Against measurements on chalcogenide films and glasses, this method's mean error, and its root-mean-square error in a change, were: density 3% low and 4% (32 cases, and 1 with no value); Young's modulus 14% low and 20% (32 cases); index 7% high and 11% (18 cases); dielectric constant κ 4% high and 24% (8 cases, and 2 with no value); Tauc gap 22% low and 29% (27 cases). Over amorphous materials of all sorts, they were 1% high and 2% for 50 bond lengths, and 1% high and 13% for 53 coordination numbers. Between like materials the Tauc gap did no better than predicting no change. There were too few cases to judge dielectric constant κ. No formation energy or thermal conductivity was compared.", "properties": {"density": {"bar": "met", "least_change_taken_as_resolved": "10%"}, "Young's modulus": {"bar": "missed, with an error in a change of 20%, against a bar of 13% and 44% for predicting no change", "least_change_taken_as_resolved": "22%"}, "refractive index": {"bar": "missed, with an error in a change of 11%, against a bar of 3.5% and 22% for predicting no change", "least_change_taken_as_resolved": "13%"}, "mean bond length": {"bar": "missed, with an error in a change of 2.7% among films, against a bar of 2% and 22% for predicting no change", "least_change_taken_as_resolved": "4%"}, "mean coordination number": {"bar": "missed, with an error in a change of 13% (15% among films), against a bar of 10% and 69% for predicting no change", "least_change_taken_as_resolved": "17%"}}, "failed": {"Tauc gap, between like materials": "an error in a change of 29%, against a bar of 9% and 24% for predicting no change"}}, "atoms_in_the_cell": {"Ge": 23, "Se": 10, "Si": 5, "Te": 62}, "density_g_per_cm3": 5.062, "youngs_modulus_gpa": 18.396, "mean_coordination": 2.64, "mean_bond_length_angstrom": 2.617, "formation_energy_ev_per_atom": 0.009, "static_dielectric_constant": 18.861, "refractive_index": 3.717, "tauc_gap_ev": 0.852, "bulk_modulus_gpa": 14.211, "shear_modulus_gpa": 7.162, "electronic_dielectric_constant": 12.079, "hse06_gap_between_levels_at_gamma_ev": 0.989, "failures": [], "structure_from_the_learned_potential": {"cubic_cell_side_angstrom": 14.983, "positions_angstrom": {"Ge": [[2.439, 10.782, 8.14], [4.208, 13.124, 5.875], [12.025, 4.824, 7.794], [6.241, 7.268, 2.499], [2.582, 13.731, 1.116], [13.141, 6.609, 13.794], [8.918, 6.555, 9.19], [5.918, 0.47, 0.511], [7.022, 0.991, 11.565], [10.935, 2.6, 7.407], [10.815, 12.704, 11.111], [2.983, 2.038, 13.035], [3.519, 7.147, 14.911], [11.191, 9.704, 13.465], [13.666, 8.041, 0.843], [8.988, 13.793, 2.135], [7.742, 12.649, 5.882], [6.08, 13.205, 14.52], [13.648, 4.118, 11.13], [5.088, 4.77, 4.091], [10.671, 9.209, 8.399], [14.098, 11.406, 0.527], [3.254, 1.533, 10.024]], "Se": [[0.986, 8.063, 4.873], [6.18, 14.337, 5.338], [13.213, 9.946, 12.189], [14.329, 4.183, 8.729], [2.737, 0.016, 11.798], [0.511, 9.464, 1.377], [13.765, 6.438, 2.576], [13.351, 4.339, 14.499], [14.886, 7.705, 8.172], [8.397, 8.835, 9.23]], "Si": [[12.754, 4.566, 1.689], [1.801, 7.29, 6.885], [7.239, 3.85, 7.309], [14.479, 1.86, 9.033], [14.017, 7.895, 6.06]], "Te": [[5.933, 7.038, 5.066], [4.239, 10.972, 4.427], [3.181, 8.258, 11.071], [2.197, 5.122, 0.854], [10.718, 0.309, 10.833], [8.451, 8.33, 1.674], [14.322, 12.363, 9.044], [8.033, 12.593, 8.506], [1.889, 8.699, 13.522], [1.529, 12.432, 3.233], [1.28, 2.223, 0.02], [8.039, 1.225, 1.799], [8.562, 1.994, 8.448], [2.139, 14.525, 4.992], [11.829, 1.12, 14.933], [3.777, 8.626, 7.668], [2.499, 4.829, 3.78], [9.918, 13.304, 4.553], [5.564, 5.104, 8.761], [12.706, 9.975, 5.368], [13.211, 12.511, 12.13], [14.921, 6.317, 11.938], [13.701, 12.999, 2.721], [4.093, 0.502, 2.312], [0.449, 11.442, 6.616], [7.396, 11.885, 1.35], [5.596, 2.273, 13.607], [10.249, 4.488, 1.625], [12.735, 5.776, 5.472], [2.618, 4.931, 6.841], [14.105, 2.817, 2.934], [10.645, 7.182, 13.179], [3.743, 12.084, 14.492], [11.51, 6.5, 9.833], [7.531, 5.101, 10.795], [0.527, 14.56, 14.733], [10.342, 2.912, 4.888], [11.04, 4.028, 11.25], [10.792, 11.98, 8.514], [4.325, 8.812, 1.72], [6.876, 10.303, 5.134], [9.601, 1.16, 13.195], [6.67, 13.325, 11.991], [12.059, 1.11, 3.791], [5.643, 0.954, 9.209], [14.528, 1.709, 11.546], [9.005, 5.589, 6.727], [1.22, 10.633, 10.43], [5.143, 10.16, 11.291], [9.978, 6.742, 3.265], [3.042, 3.87, 11.191], [6.809, 8.733, 13.174], [9.268, 11.362, 12.731], [4.141, 12.745, 8.444], [12.702, 0.635, 7.735], [10.072, 9.171, 5.789], [11.783, 9.902, 1.097], [5.969, 2.744, 5.461], [6.237, 4.774, 1.768], [1.668, 1.145, 7.991], [5.493, 6.387, 13.349], [11.264, 13.518, 0.759]]}}, "structure_relaxed_by_dft": {"cubic_cell_side_angstrom": 15.108, "positions_angstrom": {"Ge": [[2.483, 10.868, 8.27], [4.207, 13.359, 5.92], [11.714, 4.982, 7.674], [6.486, 7.467, 2.532], [2.629, 13.747, 1.336], [13.16, 6.495, 13.971], [8.89, 6.785, 9.304], [5.824, 0.506, 0.478], [6.953, 0.846, 11.579], [10.953, 2.591, 7.365], [10.977, 12.647, 11.21], [2.891, 2.054, 13.176], [3.545, 7.273, 15.084], [11.398, 9.674, 13.609], [14.311, 8.014, 0.553], [8.957, 13.875, 2.135], [7.806, 12.692, 5.906], [5.999, 13.349, 14.629], [13.653, 4.143, 11.115], [5.273, 4.827, 4.012], [10.692, 9.234, 8.348], [14.358, 11.611, 0.542], [3.118, 1.479, 10.136]], "Se": [[1.031, 8.049, 4.968], [6.294, 14.45, 5.481], [13.323, 9.936, 12.19], [14.322, 4.138, 8.776], [2.612, 0.012, 11.967], [0.949, 10.357, 1.796], [14.164, 6.394, 2.377], [13.249, 4.153, 14.534], [0.006, 7.661, 8.282], [8.402, 9.069, 9.25]], "Si": [[12.971, 4.599, 1.645], [1.886, 7.262, 6.961], [7.346, 3.969, 7.354], [14.455, 1.859, 9.139], [14.202, 7.943, 6.194]], "Te": [[5.996, 7.079, 5.076], [4.209, 11.177, 4.473], [3.055, 8.371, 11.246], [2.726, 4.923, 0.78], [10.569, 0.076, 10.916], [8.744, 8.598, 1.914], [14.471, 12.504, 9.12], [8.376, 12.911, 8.466], [1.739, 8.693, 13.761], [1.44, 12.49, 3.375], [1.205, 2.18, 0.078], [8.092, 1.202, 1.629], [8.631, 2.117, 8.526], [2.354, 14.951, 5.014], [11.86, 0.906, 14.964], [3.795, 8.649, 7.859], [2.677, 4.87, 3.661], [9.937, 13.215, 4.454], [5.609, 5.17, 8.785], [12.966, 10.126, 5.747], [13.362, 12.495, 12.261], [14.907, 6.237, 12.033], [13.546, 13.209, 2.64], [4.092, 0.476, 2.478], [0.54, 11.655, 6.696], [7.346, 12.014, 1.324], [5.56, 2.24, 13.589], [10.463, 4.712, 1.714], [12.909, 5.855, 5.491], [2.783, 4.93, 6.816], [14.218, 2.844, 3.028], [10.718, 7.213, 13.174], [3.719, 12.098, 14.752], [11.532, 6.639, 9.835], [7.546, 5.252, 10.855], [0.689, 14.619, 14.887], [10.275, 2.752, 4.838], [11.056, 4.133, 11.167], [11.071, 11.974, 8.551], [4.481, 8.939, 1.7], [6.622, 10.393, 5.679], [9.606, 0.917, 13.358], [6.648, 13.268, 12.103], [12.182, 1.124, 3.76], [5.526, 0.971, 9.292], [14.364, 1.703, 11.653], [9.084, 5.82, 6.813], [1.298, 10.825, 10.604], [4.906, 10.399, 11.561], [10.283, 6.916, 3.447], [2.848, 3.841, 11.249], [6.832, 8.855, 13.09], [9.474, 11.365, 12.913], [4.133, 12.865, 8.496], [12.677, 0.636, 7.788], [10.216, 9.399, 5.736], [12.237, 9.816, 1.003], [6.301, 2.846, 5.38], [6.547, 4.987, 1.74], [1.49, 0.975, 8.164], [5.393, 6.575, 13.353], [11.307, 13.453, 0.805]]}}, "run_times": ["melt and quench on a learned NEP in LAMMPS, and an anneal on PET-MAD-S 1.6, 6 runs (100 atoms): 1,268 to 1,319 s each on 4 vCPUs (AMD EPYC).", "r²SCAN+rVV10 relaxation in VASP, 6 runs (100 atoms): 1,174 to 2,327 s each on 16 vCPUs (AMD EPYC, Intel Xeon).", "r²SCAN response to a field in VASP, 4 runs (100 atoms): 1,383 to 4,339 s each on 16 vCPUs (AMD EPYC, Intel Xeon).", "r²SCAN+rVV10 force constants in VASP, 4 runs (100 atoms): 738 to 1,265 s each on 16 vCPUs (AMD EPYC).", "r²SCAN+rVV10 elastic constants in VASP, 6 runs (100 atoms): 805 to 2,153 s each on 16 vCPUs (AMD EPYC, Intel Xeon).", "HSE06 levels in VASP, 4 runs (100 atoms): 195 to 296 s each on 16 vCPUs (AMD EPYC, Intel Xeon).", "r²SCAN optical spectrum in VASP, 4 runs (100 atoms): 422 to 807 s each on 16 vCPUs (AMD EPYC, Intel Xeon)."]}